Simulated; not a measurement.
{"formula": "MgCo2F6", "space_group": "R3", "property": "spontaneous polarisation and its reversal", "method": {"name": "r²SCAN+U (U = 2.3 eV on Co), by the Berry phase along a path from a relaxed non-polar structure, at 0 K", "program": "The DFT code, with our own scripts for that structure, the path, the branch and the barrier", "known_error": "In our tests on 22 ferroelectric phases, the polarisation at 0 K was typically 28% from the one measured at finite temperature and usually too high, by half or more in all five with barriers under 5 meV per atom. At worst it was 6.6 times the measured one in SrBi₂Ta₂O₉ and 3.5 times in Sn₂P₂S₆, or 1.9 and 2.3 times other published values, which we took up only after seeing those misses. No measurement tests the barrier or the field."}, "notes": ["The polarisation by this route is the change from the reference, a non-polar structure halfway to the reversed crystal, on the one branch that the Berry phase follows over 6 points of a path from there to the crystal, which are interpolated and not relaxed. It is the charge that this route carries, and one that moves other atoms, or turns whole molecules, can give another size or the opposite sign.", "The shifts of the crystal's sites run from the reference to the crystal, and are measured from the mean of the F atoms.", "The reference is the top of the path. Another route could be easier.", "References were sought only in the cell of the crystal's magnetic order. An antipolar order that needs a larger cell wasn't tried, and could lie far lower, even below the crystal.", "The remaining notes are on the crystal's structure and ground state.", "In our tests on five chlorides and bromides, the gap in r²SCAN with a U was up to 1.5 eV too narrow. We have tested no fluoride, whose gap may be several eV too narrow.", "r²SCAN+U can choose the wrong magnetic order, or give one to a crystal that really has none."], "caution": "Some of these results are doubtful; see the notes after them.", "structure": {"cell": {"a": 5.224, "c": 13.947}, "sites": [["Mg", "3a", 0, 0, 0], ["Co", "3a", 0, 0, 0.3029], ["Co", "3a", 0, 0, 0.5052], ["F", "9b", 0.0275, 0.3444, 0.5808], ["F", "9b", 0.0648, 0.7131, 0.0706]], "relaxed_in": "r²SCAN+U (U = 2.3 eV on Co)", "starting_structure": "a calculated one from the Alexandria database"}, "values": {"spontaneous_polarisation_μC_per_cm2": null, "switching_barrier_upper_bound_meV_per_atom": 208, "polar_well_depth_upper_bound_meV_per_atom": null, "ideal_switching_field_upper_bound_MV_per_cm": null, "polarisation_by_this_route_μC_per_cm2": 34.5, "its_components_along_the_axes_μC_per_cm2": {"c": 34.5}, "quanta_between_branches_μC_per_cm2": {"c": 203}, "shifts_along_the_polarisation_Å": {"Mg": 1.27, "Co1": -0.04, "Co2": -0.09, "F1": 0.07, "F2": -0.07}, "reference_band_gap_eV": 3.41, "reference_energy_above_the_crystal_meV_per_atom": null, "reference_structure": {"space_group": "R32", "cell": {"a": 5.61, "c": 12.634}, "sites": [["Mg", "3a", 0, 0, 0], ["Co", "6c", 0, 0, 0.3971], ["F", "9d", 0.3328, 0, 0], ["F", "9e", 0.7173, 0, 0.5]]}}, "ground_state": {"method": "r²SCAN+U", "program": "dft", "energy_above_hull_meV_per_atom": 90, "magnetic_order": "antiferromagnetic"}, "notes_on_the_results": {"notes": ["The polarisation is given as this route's and not as the crystal's, since the route carries so little charge for its barrier that a field is unlikely to drive it.", "Relaxed with its symmetry held, the reference came out 208 meV per atom above the crystal. It is given with its own axes, origin and order of sites.", "The ideal field, which is too unsure to be given as a value, came out as 129 MV/cm, from the path's steepest slope of the energy against the polarisation, with the whole crystal turning over at once. Real crystals switch at far lower fields, by moving the walls between domains, if they don't break down first.", "The path has a gap at every point that was calculated.", "With a U this crystal's electrons have several states, which weren't searched again in the reference. That could therefore lie lower, so its energy, the well's depth and the field aren't given as values. Where a reference slides back into the crystal, it is relaxed again from a symmetric filling of the orbitals, which can leave it tens of meV per atom too high."]}, "run_times": {"this_property": ["r²SCAN+U relaxation, 8 runs (18 atoms, spin-polarised): from 5 s (49 k-points, 4 steps) to 33 s (49 k-points, 8 steps) on 16 vCPUs, summing to 2.6 min.", "r²SCAN+U single point (18 atoms, 196 k-points, spin-polarised): 8 s on 16 vCPUs (AMD EPYC).", "r²SCAN+U single point with band energies, 2 runs (18 atoms, 196 k-points, spin-polarised): 10 s (bands at 17 k-points) and 13 s (bands at 47 k-points) on 16 vCPUs (AMD EPYC).", "r²SCAN+U single point with Berry-phase polarisation (18 atoms, 5×5×5 k-mesh, spin-polarised): 59 s on 4 vCPUs (Intel Xeon).", "r²SCAN+U single point with Berry-phase polarisation, 5 runs (18 atoms, 5×5×5 k-mesh, spin-polarised): 11 to 19 s each on 16 vCPUs (Intel Xeon), summing to 75 s.", "Together these used 75 vCPU-minutes."]}}